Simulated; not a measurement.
{"formula": "Y5Pd4Au", "space_group": "P4/mmm", "property": "plasma frequency and Fermi velocity", "method": {"name": "r²SCAN", "program": "The DFT code and BoltzTraP2 26.3.1", "known_error": "In our tests on 28 metals, its plasma frequencies missed the measured ones by 13% in the median and were mostly too high, most of all in the magnets Fe and FeSn, at 1.7 and 2.6 times the measured."}, "notes": ["BoltzTraP2 interpolated the bands from 1600 irreducible k-points. The sums over the Fermi surface are at 300 K, without spin–orbit coupling. The plasma frequency is Drude's, unscreened. All electrons are taken to have one mean free path λ, which isn't calculated. Correlations that make electrons heavier are left out."], "structure": {"cell": {"a": 3.512, "c": 17.62}, "sites": [["Y", "1a", 0, 0, 0], ["Y", "2g", 0, 0, 0.1981], ["Y", "2g", 0, 0, 0.3962], ["Pd", "2h", 0.5, 0.5, 0.0989], ["Pd", "2h", 0.5, 0.5, 0.2971], ["Au", "1d", 0.5, 0.5, 0.5]], "relaxed_in": "r²SCAN", "starting_structure": "a calculated one from the Alexandria database"}, "values": {"plasma_frequency_eV": 5.57, "rms_fermi_velocity_1e5_m_per_s": 6.56, "resistivity_times_mean_free_path_1e-16_ohm_m2": 10.9, "lowest_plasma_frequency_eV": 5.55, "highest_plasma_frequency_eV": 5.6, "resistivity_times_mean_free_path_along_best_axis_1e-16_ohm_m2": 10.5, "resistivity_times_mean_free_path_along_worst_axis_1e-16_ohm_m2": 11.6}, "ground_state": {"method": "r²SCAN", "program": "dft", "energy_above_hull_meV_per_atom": 39, "magnetic_order": "none"}, "notes_on_the_results": {"notes": ["The plasma frequency is 5.55 eV in the ab plane and 5.60 along c, with a root mean square of 5.57. On their own k-mesh, these sums have 0.60 states per eV and atom at the Fermi level.", "The resistivity times λ is 10.5 × 10⁻¹⁶ Ω m² in the ab plane and 11.6 along c, with a harmonic mean of 10.9."]}, "run_times": {"this_property": ["r²SCAN single point with band energies (10 atoms, 256 k-points, bands at 56 k-points): 33 s on 4 vCPUs (Intel Xeon).", "r²SCAN single point with band energies, 9 runs (10 atoms, 256 k-points): from 15 s (bands at 112 k-points) to 36 s (bands at 800 k-points) on 16 vCPUs, summing to 3.6 min.", "BoltzTraP2, band interpolation and Boltzmann transport, 5 runs (10 atoms, 9 bands): from 8 s (56 irreducible k-points) to 30 s (1,600 irreducible k-points) on 4 vCPUs (AMD EPYC), summing to 73 s.", "Together these used 65 vCPU-minutes."]}}